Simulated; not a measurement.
{"formula": "RbAuO2", "space_group": "Cmcm", "property": "lattice thermal conductivity", "of": {"temperature_K": 600}, "method": {"name": "the phonons' Boltzmann equation with three-phonon, four-phonon and isotope scattering, and wave-like tunnelling between branches, on forces from r²SCAN", "program": "The DFT code, phono3py 4.13 and FourPhonon 1.3, with our own scripts for the force constants", "known_error": "In our test of r²SCAN near 300 K on 7 crystals with such strongly damped phonons, it was typically a factor of 1.4 from the measured value, and mostly too low."}, "notes": ["The conductivity is a mean over directions, for the perfect lattice as it is at 0 K, whether or not that survives to this temperature.", "The force constants were fitted to the forces in 140 randomly displaced supercells, with Born charges found by perturbation theory with r²SCAN.", "The strongest bonds set the cubic forces' share, which says little of a loosely held atom.", "The carriers' medians are weighted by the heat that each mode carries, and that of the free path needn't be the product of the other two. These medians follow whichever modes still carry the heat, so more scattering can raise them.", "The carriers' speed along a direction is only its part that way, and the figures that name no direction are of the mean.", "Branches are counted from the lowest at each wavevector.", "The phonons' mesh has 1,430 wavevectors, and a listed mode's share of the heat is that of all its equivalent wavevectors together. The modes nearest Γ also stand for the longer waves that the mesh misses, so their shares, and those of the lowest frequencies, depend on the mesh. The four-phonon rates are sampled at random, so the lifetime and share of a mode that is scattered mostly that way can be far off.", "Tunnelling between branches is in the conductivity, and is left out of the shares of the heat and of the medians.", "Wavevectors q are in the reciprocal axes of the conventional cell. After ≡ comes the shortest equivalent one.", "The values leave out spin–orbit coupling.", "The remaining notes are on the crystal's structure and ground state.", "In our tests on compounds of Rh, Ir, Pd, Pt or Au with oxygen or a halogen, the gap in r²SCAN was typically 30 to 50% narrower than HSE06's, which may itself be too wide."], "caution": "Some of these results are doubtful; see the notes after them.", "structure": {"cell": {"a": 4.674, "b": 12.279, "c": 6.034}, "sites": [["Rb", "4c", 0, 0.2, 0.25], ["Au", "4c", 0, 0.4975, 0.25], ["O", "8f", 0, 0.3921, -0.0048]], "relaxed_in": "r²SCAN", "starting_structure": "a measured one from the Crystallography Open Database"}, "values": {"conductivity_W_per_m_K": 2.1, "conductivity_by_axis_W_per_m_K": {"a": 0.44, "b": 0.82, "c": 5.1}, "isotopically_pure_conductivity_W_per_m_K": 2.1, "conductivity_in_100_nm_grains_W_per_m_K": 2.0, "conductivity_by_axis_within_one_100_nm_grain_W_per_m_K": {"a": 0.35, "b": 0.71, "c": 4.8}, "frequency_below_which_heat_is_carried_in_100_nm_grains_cm-1": {"50%": 130, "90%": 250}, "percent_of_heat_by_the_lowest_three_branches_in_100_nm_grains": 32, "lattice_thermal_diffusivity_mm2_per_s": 1.2, "isochoric_heat_capacity_MJ_per_m3_K": 1.81, "heat_carriers": {"median_free_path_nm": 4.9, "median_speed_km_per_s": 3.2, "median_lifetime_ps": 1.2, "percent_of_heat_capacity_that_carries_half_the_heat": 6.0}, "heat_carriers_along_the_best_direction": {"median_speed_km_per_s": 3.7, "median_lifetime_ps": 1.1, "percent_of_heat_capacity_that_carries_half_the_heat": 4.8}, "heat_carriers_along_the_worst_direction": {"median_speed_km_per_s": 0.89, "median_lifetime_ps": 6.8, "percent_of_heat_capacity_that_carries_half_the_heat": 0.46}, "frequency_below_which_heat_is_carried_cm-1": {"50%": 127, "90%": 249}, "percent_of_heat_by_frequency_cm-1": {"0 to 100": 44, "100 to 200": 30, "200 to 300": 20, "300 to 400": 0, "400 to 500": 0, "500 to 600": 4, "over 600": 2}, "percent_of_heat_by_branch": {"1": 9, "2": 14, "3": 13, "4": 2, "5": 2, "6": 1, "7 to 24": 59}, "modes_that_carry_the_most_heat": [{"branch": 3, "at": "q = (1/13, 0, 1/11)", "equivalent_wavevectors": 4, "frequency_cm-1": 28, "speed_km_per_s": 5.0, "lifetime_ps": 10, "percent_of_heat": 1.4}, {"branch": 3, "at": "q = (0, 0, 1/11)", "equivalent_wavevectors": 2, "frequency_cm-1": 27, "speed_km_per_s": 5.2, "lifetime_ps": 14, "percent_of_heat": 1.1}, {"branch": 3, "at": "q = (1/13, 1/5, 1/11)", "equivalent_wavevectors": 8, "frequency_cm-1": 31, "speed_km_per_s": 4.4, "lifetime_ps": 4.9, "percent_of_heat": 1.0}, {"branch": 2, "at": "q = (1/13, 0, 0)", "equivalent_wavevectors": 2, "frequency_cm-1": 6, "speed_km_per_s": 1.1, "lifetime_ps": 180, "percent_of_heat": 0.8}, {"branch": 3, "at": "q = (1/13, 1/5, 0)", "equivalent_wavevectors": 4, "frequency_cm-1": 21, "speed_km_per_s": 3.0, "lifetime_ps": 15, "percent_of_heat": 0.8}, {"branch": 2, "at": "q = (1/13, 1/5, 1/11)", "equivalent_wavevectors": 8, "frequency_cm-1": 19, "speed_km_per_s": 2.3, "lifetime_ps": 14, "percent_of_heat": 0.7}, {"branch": 3, "at": "q = (0, 1/5, 0)", "equivalent_wavevectors": 2, "frequency_cm-1": 18, "speed_km_per_s": 3.4, "lifetime_ps": 18, "percent_of_heat": 0.7}, {"branch": 3, "at": "q = (0, 1/5, 1/11)", "equivalent_wavevectors": 4, "frequency_cm-1": 30, "speed_km_per_s": 4.6, "lifetime_ps": 5.3, "percent_of_heat": 0.6}], "heat_capacity_weighted_anharmonic_linewidth_percent_of_frequency": 7.2, "that_linewidth_without_four_phonon_scattering_percent": 4.5, "cubic_forces_at_classical_thermal_displacements_percent_of_harmonic": 22, "four_phonon_percent_of_heat_carrying_phonons_scattering": 24, "tunnelling_percent_of_conductivity": 10}, "ground_state": {"method": "r²SCAN", "program": "dft", "energy_above_hull_meV_per_atom": 0, "magnetic_order": "none"}, "notes_on_the_results": {"notes": ["The conductivity would be 39% higher without four-phonon scattering, and 3% lower in the relaxation-time approximation.", "Our own correction for the longest sound waves, which phono3py's mesh samples poorly, gives 4% of the conductivity.", "The grains' walls are taken to scatter every phonon. The conductivity in grains includes 0.21 W/(m K) of tunnelling, which was calculated again with the walls' scattering added to the modes' widths. The values by axis within one grain include tunnelling.", "Tunnelling isn't calculated again for the mean values without four-phonon scattering and with one isotope of each element, but is held at 0.21 W/(m K).", "By the fitted force constants, the lowest optical mode at Γ is 65 cm⁻¹, moving the atoms mostly along c, with 73% of its kinetic energy on Rb and 24% on Au; and the lowest mode of the waves that double the cell, at the zone-boundary point q = (1, 0, 0) ≡ (0, 1, 0), is 23 cm⁻¹, moving the atoms mostly along a, with 72% of its kinetic energy on Au, 18% on Rb and 11% on O. Under 40 cm⁻¹ the fit can be off by tens of cm⁻¹, and can hide a weak instability. A mode can be low because its atoms are heavy, so these shares needn't show which atom is held most loosely.", "At 600 K its phonons are strongly damped. Heat then also shifts their frequencies, which is left out, and can change the value by a third or more.", "A separate calculation of its harmonic spectrum, by frozen waves, found no imaginary mode at its own wavevectors."]}, "run_times": {"this_property": ["Drawing of randomly displaced supercells: 2 s on 4 vCPUs (AMD EPYC).", "r²SCAN single point, 72 runs: from 8 s (40 atoms, 2×2×2 k-mesh) to 22 s (40 atoms, 18 k-points) on 16 vCPUs (AMD EPYC), summing to 14 min.", "r²SCAN single point, 72 runs: from 15 s (24 atoms, 12 k-points) to 35 s (32 atoms, 12 k-points) on 4 vCPUs (AMD EPYC), summing to 30 min.", "r²SCAN DFPT permittivity and Born charges with their ground state (8 atoms, 96 k-points, further k-points of its own for the field's response): 11 s on 16 vCPUs (AMD EPYC).", "phono3py and FourPhonon, phonon Boltzmann transport with three-phonon scattering and randomly sampled four-phonon processes, after a fit of force constants to given forces (8 atoms, 1,430 three-phonon q-points): 4.8 min on 16 vCPUs (AMD EPYC).", "Together these used 7.2 vCPU-hours."]}}